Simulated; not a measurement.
{"material": "amorphous SiO₂/largely crystalline HfO₂ with an oxide layer of 75% W and 25% Mo", "family": "dipole layers between amorphous silica and largely crystalline hafnia", "design": {"dopant": "W", "codopant": "Mo", "share": 25}, "added_cations_1e14_per_cm2": {"Mo": 1.81, "W": 5.44}, "method": "Learned potentials made this structure. NEP89 quenched the two films, and PET-MAD relaxed them, and then, with every mass set to 25 u, melted the middle of the stack at 5000 K, held it at 3200 K for 4.5 ps, cooled it to 1400 K in 9 ps and then to 100 K, and relaxed it. r²SCAN at 500 eV (PAW, Γ point, dipole correction) then relaxed it for up to 12 steps, towards 0.12 eV/Å. Atoms tagged 0 stayed where the potentials put them, and those tagged 2 moved as one body. The undoped stacks' and crystalline oxides' values were calculated beforehand in the DFT code, with the same PAW files. A threshold shift is the vacuum step of a blank, which is the same stack with a layer of HfO₂, less this stack's.", "check_against_measurements": "This method missed its check: for six elements, differences between mean shifts were 0.32 V off, where 0.25 was allowed and predicting no change gives 0.44. That supports a large change's direction, and not its size. The other quantities are unchecked. No measured shift was compared for Mo. No measured shift was compared for W.", "limits": "There is no silicon channel, gate metal or fixed charge, and the layer was put at the interface by hand. The potentials have no explicit long-range electrostatics. PET-MAD's energies favour large dipoles more than r²SCAN's do, so it probably exaggerates differences between layers. The slab's free faces can set its gap. The melt's height is fixed by an assumed volume for each oxide, which the added thickness mostly repeats.", "note": "This is one small glass. Its step scatters from glass to glass by 0.6 to 1.2 V, depending on the layer, so only the mean of many is a prediction. A state's shares are as the DFT code divides it among the atoms, and another division would give other shares.", "zero_of_the_shifts": "The blank only adds HfO₂ to HfO₂, which should shift nothing, yet its vacuum step lies 0.26 ± 0.05 V from that of the stack with no layer, for an unknown cause. So the zero of these shifts is unsure by about that much, and those from the blank were mostly more negative than the measured ones. This layer's mean shift is negative from the blank and positive from the stack with no layer, so the calculation doesn't show which way it moves a threshold.", "threshold_shift_of_all_cells_V": {"mean": -0.197, "standard_error": 0.074, "cells": 125, "mean_from_the_stack_with_no_layer": 0.069}, "r2SCAN": {"vacuum_step_hafnia_less_silica_eV": -0.702, "slab_gap_eV": 2.171, "highest_filled_state_shares": {"Si": 0.0, "O": 0.96, "Hf": 0.04, "W": 0.0, "Mo": 0.0}, "lowest_empty_state_shares": {"Si": 0.0, "O": 0.37, "Hf": 0.04, "W": 0.01, "Mo": 0.59}, "threshold_shift_V": -0.914, "largest_force_left_eV_per_angstrom": 0.076, "dopants": {"Mo": {"effective_coordination_number": 3.71, "oxygen_bond_angstrom": 1.772, "share_of_its_oxygens_on_Si": 0.12, "share_of_its_oxygens_on_Hf": 0.5}, "W": {"effective_coordination_number": 4.03, "oxygen_bond_angstrom": 1.796, "share_of_its_oxygens_on_Si": 0.08, "share_of_its_oxygens_on_Hf": 0.73}}, "Si_O_Si_bridges": 45, "oxygens_on_one_Si": 6, "O_O_bonds": 0}, "structure_from_the_learned_potentials": {"cell_angstrom": [10.5, 10.5, 31.0], "elements": "Si O Si O O O O O O Si O O O O Si Si O Si O Si O O O O Si O Si Si O O Si O O Si Si Si O O O Si O Si O O O Si Si Si Si O O O O O O O O O O O Si Si O O Si O O Si O O O O Hf O O O O O O O O O O O Hf Hf Hf O Hf O O O O O Hf Hf O O Hf O Hf O O O Hf O O O O Hf Hf O O Hf O O O O Hf Hf O O Hf Hf O O Hf O O Hf O O O Hf Hf O O O Hf O Hf O Hf O O O O O W O O O W O Mo O O W O Mo O O O O O O O W O O O O W O O W", "tags": "11101010110010101110000110000110000010011010110111100110111000100001110011112122211211121222111221212222121122212221211121121112211112211221222211111111111111111111111111111111", "positions_angstrom": [[6.573, 7.024, 10.796], [10.396, 0.838, 10.117], [2.321, 9.142, 11.703], [9.895, 1.526, 6.312], [6.761, 2.205, 12.26], [2.95, 8.216, 5.59], [5.809, 6.228, 12.01], [3.954, 6.67, 9.015], [9.404, 1.844, 12.094], [10.248, 0.49, 11.677], [7.539, 0.433, 5.544], [5.524, 9.154, 5.515], [1.496, 7.723, 11.782], [8.316, 4.594, 7.956], [7.758, 9.517, 11.586], [4.426, 3.384, 8.838], [3.289, 3.383, 12.726], [7.258, 4.448, 9.151], [2.073, 2.253, 10.632], [0.412, 2.685, 6.855], [1.203, 8.597, 7.501], [1.874, 0.763, 8.48], [1.94, 2.366, 6.439], [7.203, 5.91, 9.854], [9.83, 4.99, 12.996], [10.326, 4.081, 6.29], [7.068, 9.426, 5.985], [8.041, 10.284, 8.585], [0.317, 2.795, 8.484], [5.642, 8.139, 10.068], [3.479, 2.433, 11.453], [9.375, 7.399, 7.536], [2.1, 6.208, 7.084], [9.219, 7.242, 5.918], [4.06, 9.236, 6.245], [2.875, 1.327, 7.29], [10.375, 8.166, 17.177], [3.12, 4.274, 8.51], [8.546, 5.795, 5.593], [8.151, 2.849, 11.723], [6.518, 10.114, 12.435], [1.636, 7.568, 6.312], [7.698, 7.911, 11.527], [5.764, 4.244, 8.485], [7.804, 3.308, 10.184], [5.756, 1.019, 12.696], [8.265, 1.59, 6.421], [4.23, 8.253, 9.285], [0.59, 6.84, 10.749], [4.523, 3.092, 10.409], [7.628, 10.2, 10.116], [0.289, 7.352, 5.385], [3.415, 0.221, 6.246], [10.131, 5.985, 11.704], [3.191, 9.056, 10.308], [9.588, 9.929, 8.249], [8.483, 4.197, 12.518], [4.295, 1.09, 11.961], [9.253, 9.805, 12.123], [7.849, 1.303, 7.999], [10.303, 8.498, 8.299], [2.657, 5.803, 8.559], [1.509, 5.972, 9.719], [7.112, 9.356, 7.617], [8.732, 4.411, 6.412], [4.313, 8.902, 7.796], [8.168, 8.371, 5.384], [1.05, 1.729, 9.47], [1.287, 10.399, 11.967], [10.378, 7.981, 9.831], [4.19, 2.051, 7.935], [7.878, 3.098, 5.919], [7.783, 9.914, 20.038], [7.779, 0.674, 21.93], [0.621, 6.06, 21.958], [1.034, 8.595, 21.625], [0.767, 4.354, 25.615], [2.462, 5.208, 20.141], [4.268, 4.354, 25.615], [0.768, 9.603, 25.616], [9.52, 1.944, 23.606], [5.999, 6.409, 20.176], [1.66, 5.933, 17.515], [7.768, 9.602, 25.615], [9.728, 7.551, 21.508], [4.569, 5.047, 20.068], [4.798, 10.462, 18.67], [4.27, 9.602, 25.615], [2.374, 6.985, 21.448], [6.019, 9.92, 23.796], [6.017, 1.946, 23.606], [9.52, 9.919, 23.795], [3.089, 0.281, 19.624], [6.275, 1.063, 19.68], [8.325, 4.76, 15.876], [2.518, 8.452, 25.186], [4.265, 7.162, 25.553], [9.51, 8.623, 19.804], [9.519, 3.203, 25.188], [10.109, 3.618, 20.373], [4.269, 5.787, 24.085], [7.771, 4.353, 25.616], [7.771, 7.161, 25.556], [4.27, 1.912, 25.563], [0.837, 4.888, 18.987], [2.518, 4.671, 23.797], [0.634, 8.834, 14.419], [5.782, 9.176, 19.945], [9.519, 4.667, 23.793], [6.019, 3.202, 25.189], [9.519, 8.451, 25.187], [4.299, 0.694, 21.996], [0.769, 7.161, 25.56], [4.27, 0.54, 24.09], [2.513, 7.198, 23.602], [5.14, 3.513, 21.068], [0.769, 1.912, 25.561], [7.806, 8.954, 18.085], [5.727, 7.804, 21.46], [2.352, 4.326, 14.142], [2.52, 1.95, 23.608], [9.718, 6.16, 19.562], [9.596, 1.755, 21.379], [2.519, 3.204, 25.19], [8.283, 6.317, 17.16], [1.691, 2.859, 15.567], [2.535, 10.21, 21.376], [6.02, 4.67, 23.798], [6.02, 7.195, 23.604], [5.929, 1.824, 21.488], [7.739, 8.468, 21.558], [9.184, 0.831, 19.781], [4.231, 3.664, 18.467], [7.77, 0.537, 24.088], [0.768, 5.789, 24.086], [6.135, 0.318, 17.058], [9.802, 4.127, 17.494], [7.769, 1.911, 25.558], [0.77, 0.54, 24.089], [8.129, 0.593, 15.122], [7.771, 5.786, 24.086], [9.522, 7.195, 23.604], [6.019, 8.452, 25.186], [2.52, 9.923, 23.798], [10.244, 1.124, 17.06], [8.183, 5.874, 21.791], [2.71, 7.817, 15.932], [4.276, 6.241, 18.172], [5.566, 6.322, 13.846], [3.786, 1.353, 17.105], [3.838, 3.955, 15.734], [1.402, 6.207, 14.171], [0.081, 2.7, 16.538], [9.303, 5.635, 14.402], [8.448, 4.568, 20.538], [7.08, 3.008, 16.24], [0.624, 4.042, 13.194], [6.717, 1.317, 15.718], [4.206, 6.072, 21.918], [1.993, 7.877, 14.297], [0.796, 0.788, 21.909], [3.835, 5.94, 14.014], [1.578, 3.139, 18.061], [3.14, 8.886, 13.108], [7.859, 3.166, 21.504], [3.985, 8.872, 17.755], [2.219, 7.716, 19.418], [3.264, 3.016, 17.148], [5.805, 7.906, 14.411], [5.499, 1.219, 14.303], [9.454, 3.067, 15.212], [6.575, 5.241, 14.848], [9.064, 7.684, 18.142], [3.752, 8.563, 21.555], [7.44, 4.474, 19.192], [2.979, 7.351, 17.835]]}, "structure_after_r2SCAN": {"cell_angstrom": [10.5, 10.5, 31.0], "elements": "Si O Si O O O O O O Si O O O O Si Si O Si O Si O O O O Si O Si Si O O Si O O Si Si Si O O O Si O Si O O O Si Si Si Si O O O O O O O O O O O Si Si O O Si O O Si O O O O Hf O O O O O O O O O O O Hf Hf Hf O Hf O O O O O Hf Hf O O Hf O Hf O O O Hf O O O O Hf Hf O O Hf O O O O Hf Hf O O Hf Hf O O Hf O O Hf O O O Hf Hf O O O Hf O Hf O Hf O O O O O W O O O W O Mo O O W O Mo O O O O O O O W O O O O W O O W", "tags": "11101010110010101110000110000110000010011010110111100110111000100001110011112122211211121222111221212222121122212221211121121112211112211221222211111111111111111111111111111111", "positions_angstrom": [[6.567, 7.045, 10.786], [10.373, 0.851, 10.098], [2.304, 9.157, 11.684], [9.895, 1.526, 6.312], [6.758, 2.208, 12.231], [2.95, 8.216, 5.59], [5.774, 6.274, 11.992], [3.954, 6.67, 9.015], [9.411, 1.884, 12.077], [10.224, 0.514, 11.66], [7.539, 0.433, 5.544], [5.524, 9.154, 5.515], [1.502, 7.718, 11.778], [8.316, 4.594, 7.956], [7.729, 9.543, 11.59], [4.426, 3.384, 8.838], [3.27, 3.442, 12.712], [7.254, 4.462, 9.149], [2.059, 2.262, 10.637], [0.412, 2.685, 6.855], [1.203, 8.597, 7.501], [1.874, 0.763, 8.48], [1.94, 2.366, 6.439], [7.195, 5.927, 9.848], [9.786, 5.039, 12.988], [10.326, 4.081, 6.29], [7.068, 9.426, 5.985], [8.041, 10.284, 8.585], [0.317, 2.795, 8.484], [5.643, 8.155, 10.046], [3.462, 2.468, 11.458], [9.375, 7.399, 7.536], [2.1, 6.208, 7.084], [9.219, 7.242, 5.918], [4.06, 9.236, 6.245], [2.875, 1.327, 7.29], [10.248, 8.478, 17.129], [3.12, 4.274, 8.51], [8.546, 5.795, 5.593], [8.144, 2.871, 11.714], [6.481, 10.135, 12.43], [1.636, 7.568, 6.312], [7.687, 7.936, 11.52], [5.764, 4.244, 8.485], [7.804, 3.326, 10.175], [5.733, 1.049, 12.688], [8.265, 1.59, 6.421], [4.226, 8.254, 9.28], [0.584, 6.847, 10.74], [4.512, 3.109, 10.409], [7.613, 10.213, 10.112], [0.289, 7.352, 5.385], [3.415, 0.221, 6.246], [10.098, 6.009, 11.677], [3.18, 9.052, 10.292], [9.588, 9.929, 8.249], [8.452, 4.22, 12.515], [4.268, 1.12, 11.959], [9.218, 9.85, 12.125], [7.849, 1.303, 7.999], [10.303, 8.498, 8.299], [2.657, 5.803, 8.559], [1.506, 5.977, 9.716], [7.112, 9.356, 7.617], [8.732, 4.411, 6.412], [4.313, 8.902, 7.796], [8.168, 8.371, 5.384], [1.046, 1.731, 9.47], [1.257, 10.403, 11.924], [10.387, 8.002, 9.831], [4.19, 2.051, 7.935], [7.878, 3.098, 5.919], [7.666, 10.16, 19.989], [7.653, 0.954, 21.887], [0.502, 6.339, 21.915], [0.914, 8.871, 21.571], [0.641, 4.652, 25.577], [2.361, 5.469, 20.112], [4.143, 4.652, 25.577], [0.642, 9.901, 25.578], [9.394, 2.243, 23.568], [5.854, 6.716, 20.126], [1.509, 6.228, 17.512], [7.642, 9.9, 25.577], [9.611, 7.832, 21.474], [4.471, 5.318, 20.043], [4.678, 10.703, 18.633], [4.144, 9.9, 25.577], [2.262, 7.265, 21.423], [5.893, 10.218, 23.758], [5.891, 2.245, 23.568], [9.394, 10.217, 23.757], [2.969, 0.532, 19.57], [6.129, 1.336, 19.634], [8.268, 4.906, 15.875], [2.392, 8.75, 25.148], [4.139, 7.46, 25.515], [9.386, 8.873, 19.753], [9.394, 3.501, 25.15], [10.013, 3.884, 20.345], [4.143, 6.086, 24.047], [7.645, 4.651, 25.578], [7.645, 7.459, 25.518], [4.144, 2.211, 25.525], [0.744, 5.138, 18.968], [2.392, 4.97, 23.759], [0.53, 8.872, 14.306], [5.662, 9.456, 19.93], [9.394, 4.965, 23.755], [5.893, 3.5, 25.151], [9.394, 8.75, 25.149], [4.17, 0.995, 21.952], [0.643, 7.459, 25.522], [4.144, 0.838, 24.052], [2.387, 7.496, 23.564], [5.067, 3.81, 21.054], [0.644, 2.21, 25.523], [7.657, 9.131, 18.058], [5.597, 8.088, 21.437], [2.319, 4.418, 14.111], [2.395, 2.248, 23.57], [9.638, 6.418, 19.502], [9.471, 2.023, 21.337], [2.393, 3.502, 25.152], [8.248, 6.52, 17.089], [1.656, 3.01, 15.556], [2.414, 10.503, 21.338], [5.894, 4.968, 23.76], [5.894, 7.494, 23.566], [5.816, 2.093, 21.448], [7.619, 8.75, 21.529], [9.051, 1.098, 19.744], [4.196, 3.868, 18.463], [7.644, 0.836, 24.05], [0.642, 6.087, 24.048], [6.1, 0.496, 17.066], [9.742, 4.312, 17.465], [7.643, 2.209, 25.52], [0.644, 0.838, 24.051], [8.098, 0.749, 15.136], [7.645, 6.085, 24.048], [9.396, 7.493, 23.566], [5.893, 8.751, 25.148], [2.394, 10.222, 23.76], [10.252, 1.304, 17.099], [8.066, 6.161, 21.724], [2.596, 8.027, 15.893], [4.158, 6.441, 18.098], [5.49, 6.454, 13.817], [3.75, 1.571, 17.046], [3.774, 4.191, 15.734], [1.322, 6.249, 14.234], [0.046, 2.876, 16.534], [9.234, 5.724, 14.361], [8.354, 4.826, 20.515], [7.004, 3.171, 16.198], [0.588, 4.101, 13.178], [6.668, 1.462, 15.704], [4.092, 6.357, 21.883], [1.908, 7.936, 14.258], [0.668, 1.07, 21.866], [3.743, 6.096, 13.95], [1.539, 3.406, 18.032], [3.099, 8.943, 13.096], [7.742, 3.446, 21.48], [3.901, 9.102, 17.684], [2.169, 7.991, 19.396], [3.224, 3.236, 17.146], [5.737, 8.052, 14.324], [5.462, 1.303, 14.282], [9.4, 3.19, 15.216], [6.513, 5.41, 14.834], [8.966, 7.913, 18.088], [3.631, 8.854, 21.542], [7.351, 4.764, 19.161], [2.886, 7.591, 17.806]]}, "run_times": ["melt and quench of 2 cells with the learned potential PET-MAD, 64 runs (176 atoms): 2,081 to 5,469 s each on 4 vCPUs (AMD EPYC, Intel Xeon).", "r²SCAN relaxation, 127 runs (176 atoms): 154 to 815 s each on 16 vCPUs (AMD EPYC, Intel Xeon).", "HSE06 single point, 4 runs (176 atoms): 682 to 804 s each on 16 vCPUs (AMD EPYC, Intel Xeon)."]}